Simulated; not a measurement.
{"formula": "Ca2NiCu3Sn4", "space_group": "P-4m2", "property": "relaxed structure and formation energy", "method": {"name": "r²SCAN", "program": "dft", "known_error": "On alloys and other crystals with few anions or none in our tests, it missed measured formation enthalpies by 0.05 eV per atom and volumes by 1.5% on average. Its competing phases and elements may have used any of our builds. Put on one zero, their energies agreed within 0.13 meV per atom in nine of ten, but about one magnetic run in fifty ended in another state."}, "notes": ["A learned potential took the relaxation's first steps, and DFT finished it. No distortion of lower symmetry was looked for, except any that an order of spins or orbitals brings, so the crystal may be unstable against one.", "The values with spin–orbit coupling rest on a further run, with no atom moved. All the others leave it out.", "The hull is built from a list of measured and predicted phases of these elements, in the same method. Most of those were relaxed by a learned potential and then loosely by DFT, which in a few left the potential's cell as it was.", "In our tests the cohesive energies of 22 transition metals missed by 0.4 eV per atom on average, and a compound carries its elements' errors in proportion.", "The states at the Fermi level are averaged over about 0.1 eV.", "A label such as Cu1 counts that element's sites, in the structure's order.", "The formation energy is relative to fcc Ca, ferromagnetic fcc Ni, fcc Cu and grey Sn.", "Our list of phases has no other structure of this formula, so none was compared.", "r²SCAN puts grey tin, the reference for Sn, about 0.1 eV per atom too far below white tin, the metal (against the real difference in Mehl et al., arXiv:2010.07168). So a metal's formation energy can be about 0.1 eV too high for each Sn atom, as our fit to measured intermetallics also finds, with a wide scatter. That changes its energy above the hull only where elemental Sn is a competing phase."], "structure": {"cell": {"a": 4.425, "c": 10.598}, "sites": [["Ca", "2g", 0, 0.5, 0.2354], ["Ni", "1a", 0, 0, 0], ["Cu", "1b", 0.5, 0.5, 0], ["Cu", "2g", 0, 0.5, 0.6395], ["Sn", "1c", 0.5, 0.5, 0.5], ["Sn", "1d", 0, 0, 0.5], ["Sn", "2g", 0, 0.5, 0.8795]], "relaxed_in": "r²SCAN", "before_relaxation": {"source": "a calculated one from the Alexandria database", "space_group": "P-4m2", "cell": {"a": 4.501, "c": 10.567}, "sites": [["Ca", "2g", 0, 0.5, 0.2348], ["Ni", "1a", 0, 0, 0], ["Cu", "1b", 0.5, 0.5, 0], ["Cu", "2g", 0, 0.5, 0.6385], ["Sn", "1c", 0.5, 0.5, 0.5], ["Sn", "1d", 0, 0, 0.5], ["Sn", "2g", 0, 0.5, 0.8801]]}}, "values": {"formation_energy_eV_per_atom": -0.32, "energy_above_hull_meV_per_atom": 45, "cohesive_energy_eV_per_atom": 3.67, "band_gap_eV": 0.0, "states_at_fermi_level_per_eV_per_atom": 0.44, "unenhanced_sommerfeld_coefficient_mJ_per_K2_per_mol_of_atoms": 1.03, "density_g_per_cm3": 6.43, "volume_Å3_per_atom": 20.76, "magnetic_order": "none", "formation_energy_with_spin_orbit_eV_per_atom": -0.319, "band_gap_with_spin_orbit_eV": 0.0, "states_at_fermi_level_with_spin_orbit_per_eV_per_atom": 0.44, "dimensions_of_bonding": 3, "is_polar": false, "nearest_neighbours_Å": {"Cu–Sn": 2.54, "Ni–Sn": 2.55, "Ca–Ni": 3.33}, "neighbours": {"Ca": "2 Ni at 3.33 Å, 6 Cu (2 at 3.33 and 4 at 3.40 Å) and 8 Sn (4 at 3.36 and 4 at 3.57 Å) [1 more Sn at 3.77 Å]", "Ni": "4 Sn at 2.55 Å, 4 Cu at 3.13 Å and 4 Ca at 3.33 Å", "Cu1": "4 Sn at 2.55 Å, 4 Ni at 3.13 Å and 4 Ca at 3.33 Å", "Cu2": "5 Sn (1 at 2.54 and 4 at 2.66 Å) and 4 Ca at 3.40 Å", "Sn1 and Sn2": "4 Cu at 2.66 Å, 4 Sn at 3.13 Å and 4 Ca at 3.57 Å [distorted cuboctahedron]", "Sn3": "3 Cu (1 at 2.54 and 2 at 2.55 Å), 2 Ni at 2.55 Å and 4 Ca at 3.36 Å [1 more Ca at 3.77 Å]"}, "lowest_mixture_of_other_formulas": [{"formula": "CaCu2Sn2", "space_group": "C2/m", "share_of_atoms": 0.5, "formation_energy_eV_per_atom": -0.338, "structure_is_from": "the Materials Project"}, {"formula": "Ca6Cu2Sn7", "space_group": "C2/m", "share_of_atoms": 0.25, "formation_energy_eV_per_atom": -0.617, "structure_is_from": "the Materials Project"}, {"formula": "Ni6Sn5", "space_group": "C2/c", "share_of_atoms": 0.183, "formation_energy_eV_per_atom": -0.226, "structure_is_from": "our own calculations"}, {"formula": "Cu", "share_of_atoms": 0.067}], "energy_above_that_mixture_meV_per_atom": 45}, "notes_on_the_results": {"notes": ["No lower state came from starting with parallel or opposed spins."]}, "run_times": {"relaxation_and_ground_state": ["The learned potential PET-OMat, first guess at the structure, which DFT may not use (10 atoms): 10 s on 4 vCPUs (AMD EPYC).", "r²SCAN single point, 9 runs (10 atoms): from 19 s (196 k-points, light settings) to 50 s (432 k-points) on 4 vCPUs (Intel Xeon), summing to 4.5 min.", "r²SCAN single point, 3 runs (20 atoms, spin-polarised, light settings): from 29 s (98 k-points) to 32 s (128 k-points) on 16 vCPUs (Intel Xeon), summing to 92 s.", "r²SCAN relaxation, 2 runs (10 atoms): 10 s (196 k-points, 5 steps) and 32 s (432 k-points, 4 steps) on 16 vCPUs (Intel Xeon).", "r²SCAN single point with band energies (10 atoms, 256 k-points, bands at 121 k-points): 33 s on 16 vCPUs (Intel Xeon).", "r²SCAN single point with density of states (10 atoms, 147 k-points, 1,176-point k-mesh for the density of states): 11 s on 16 vCPUs (AMD EPYC).", "r²SCAN+SOC single point with density of states (10 atoms, 147 k-points, 1,176-point k-mesh for the density of states): 70 s on 16 vCPUs (Intel Xeon).", "Together these used 85 vCPU-minutes."]}}